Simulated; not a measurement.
{"film": "amorphous HfSiO₄", "guest": "Pb", "method": "Plane-wave PAW DFT in our DFT code, at Γ, in fixed periodic cells with one added atom of the guest. Many starts were proposed by a learned potential, and r²SCAN found every structure here, with a cutoff of 330 eV, coarse grids and a held total spin. Energies are single points at those structures, with a free spin and the program's search for lower electronic states, in r²SCAN, r²SCAN+rVV10 and PBEsol at 570 eV, and in HSE06 and DD-PBE0 at 510 eV. (The cutoffs are smooth, and the program's warnings quote their upper ends, 10% higher.) Another method may prefer another site, spin or path than r²SCAN's. DD-PBE0 is PBE0 with 1/ε∞ of exact exchange, here 0.33. A full shell with a wide gap was tested for a magnetic state only in r²SCAN. There is no spin–orbit coupling, and no thermal or zero-point term. A cell's highest filled and lowest empty Kohn–Sham levels are given where they lie at the guest, shifted for its images, which can put them outside the gap.", "cells": "The film is modelled by 6 periodic cells, with no surface, which were chosen from 8 for a low energy, a wide gap and few dangling bonds. First the learned potential PET-MAD-S 1.6 quenched them from the melt at a median rate of about 70 K/ps, with springs to keep hot anions from pairing. r²SCAN, in an earlier build of our DFT code, then aged each by keeping whichever of over 100 local disturbances lowered it, and r²SCAN+rVV10 relaxed it to zero stress. This record uses 3 of them.", "check_against_measurements": "We found no measured energy of solution or charge level to check these against. Ten ions' bonds in silica, two silicate glasses and As₂Se₃ were a mean of 3.7% from those in X-ray absorption, and mostly too long, which missed our mark of 3%. The measured ions have compensating charges nearby, which these lack, and six are in a glass of another composition.", "known_errors": "Cells scatter by a median 0.14 eV, and in 10 trials another seed's first search moved the stablest energy by a mean of 0.15 eV (each about 6% of a typical one), and at worst by 0.65 eV. In cells four times as large, 9 energies at charge +1 moved by a mean of 0.02 eV (about 1%), 16 at +2 by 0.10 eV (2%), and 10 at higher charges by 0.25 eV (5%), and at worst by 0.53 eV. About a tenth of charged sites have a potential that is centred away from the guest, and can be further off. VASP's r²SCAN, at the same structures, differed from 21 energies of solution by a mean of 0.04 eV (1.5%). A search twice as hard found a site over 0.1 eV lower for 16 of 81 charges, and ended that much higher for 3. Real films have rarer and deeper sites, and other defects, than a few small cells do, and their density may differ.", "film_alone": {"atoms_in_a_cell": {"Hf": 18, "O": 72, "Si": 18}, "density_g_per_cm3": 5.52, "r²SCAN_permittivity_at_Γ_as_a_median_of_three_cells": {"static": 8.7, "optical": 3.03}, "gap_at_Γ_eV": {"r²SCAN": 4.81, "r²SCAN+rVV10": 4.77, "PBEsol": 4.25, "HSE06": 5.96, "DD-PBE0": 7.52}}, "definitions": "An energy of solution is that of moving one atom from its own crystal (fcc Pb, relaxed in each semilocal method on a dense mesh), or from the vacuum, to the lowest site found in a cell. Any electrons go to or from the middle of that method's gap. A real contact sets another Fermi level, and each eV higher adds the charge × 1 eV, so a negative energy needn't mean that the metal dissolves. A charge is the whole cell's, and needn't be the guest's oxidation state. Its images are corrected by Kumagai and Oba's scheme. Charges from 0 to +4 were tried. A learned potential relaxed over 100 starts in a cell, in its voids and its bonds, and at each charge r²SCAN relaxed the lowest few and some others. In cell 1 r²SCAN also started from low sites found there for W, Ca and Ba. In cell 2 r²SCAN also started from low sites found there for Cd, Au and Sb. In cell 3 r²SCAN also started from low sites found there for Ca, Cd and V. The guest replaces no atom, so a slow reaction with the film could end lower. A charge has values only if r²SCAN leaves no loose electron, hole or spin in the film in at least half of the cells, though the film's own bonds may take up or give a pair of electrons. A level under 0 or over the gap lies in a band. Two of the film's atoms count as bonded up to 0.33 Å over their covalent radii's sum, unless both are Si, Ge, B or P and they share two or more N, O or C neighbours. A bond is listed as broken or made only if their distance also changes by over 0.5 Å, and a metal's contacts with metals, Si or Ge aren't listed.", "stablest_charge_at_mid-gap": {"r²SCAN": "+2", "r²SCAN+rVV10": "+2", "PBEsol": "+2", "HSE06": "+2", "DD-PBE0": "+2"}, "its_mean_energy_of_solution_eV": {"from_its_crystal": {"r²SCAN": -0.31, "r²SCAN+rVV10": -0.54, "PBEsol": -0.14}, "from_the_free_atom": {"r²SCAN": -3.13, "r²SCAN+rVV10": -3.64, "PBEsol": -3.49, "HSE06": -3.2, "DD-PBE0": -3.43}}, "references'_moments_μB": {"the_free_atom": 2.0}, "mean_charge_levels_over_the_valence_edge_eV": {"r²SCAN": {"+2/0": 3.36}, "r²SCAN+rVV10": {"+2/0": 3.34}, "PBEsol": {"+2/0": 3.05}, "HSE06": {"+2/0": 4.17}, "DD-PBE0": {"+2/0": 5.07}}, "methods_agree_on": {"the_stablest_charge": true, "the_sign_from_its_crystal": true, "the_sign_from_the_free_atom": true}, "by_charge": {"0": {"mean_from_its_crystal_eV": {"r²SCAN": 1.6, "r²SCAN+rVV10": 1.36, "PBEsol": 1.72}, "mean_from_the_free_atom_eV": {"r²SCAN": -1.22, "r²SCAN+rVV10": -1.74, "PBEsol": -1.63, "HSE06": -0.83, "DD-PBE0": -0.81}, "r²SCAN_lowest_sites": {"cell 1": {"from_its_crystal_eV": 1.6, "film's_bonds_changed": {"broken": {"Hf–O": 4, "Si–O": 2}, "made": {"Hf–O": 6}}, "neighbours_Å": "O 2.53, O 2.55, O 2.71, O 2.71, Si 2.85", "guest's_Bader_charge_e": 1.15, "cell's_moment_μB": 0, "highest_filled_level": {"over_the_film's_valence_edge_eV": 2.02, "share_on_the_guest": 0.28}, "atoms_within_3.6_Å_of_the_guest_xyz": "O -1.94 0.98 1.29; O 1.93 -1.37 -0.94; O 1.05 2.15 -1.25; O 0.33 -2.56 0.82; Si 1.70 0.02 2.28; O -2.68 -1.31 -0.31; O -0.10 -0.59 -3.08; O -0.33 2.98 0.94; O -2.38 0.42 -2.33; Si -1.43 2.36 1.96; Si 0.38 3.38 -0.47; O 2.77 -1.28 1.82; Si 3.12 -0.58 -1.70"}, "cell 2": {"from_its_crystal_eV": 1.57, "film's_bonds_changed": {"broken": {"Hf–O": 4}, "made": {"Hf–O": 2}}, "neighbours_Å": "O 2.49, O 2.52, O 2.57", "guest's_Bader_charge_e": 0.69, "cell's_moment_μB": 0, "atoms_within_3.6_Å_of_the_guest_xyz": "O -0.09 -1.97 1.52; O -1.75 1.22 -1.34; O 1.53 -1.91 -0.79; O -1.29 1.19 2.13; O 1.23 2.77 -0.68; Hf -2.39 -0.83 -1.87; Hf 0.00 -3.16 -0.06; O 2.75 1.40 0.82; O 1.84 -0.21 2.74; Si 2.31 1.24 2.37"}, "cell 3": {"from_its_crystal_eV": 1.62, "film's_bonds_changed": {"broken": {"Hf–O": 4}, "made": {"Hf–O": 1}}, "neighbours_Å": "O 2.48, O 2.51, O 2.70", "guest's_Bader_charge_e": 0.45, "cell's_moment_μB": 0, "highest_filled_level": {"over_the_film's_valence_edge_eV": 2.67, "share_on_the_guest": 0.41}, "atoms_within_3.6_Å_of_the_guest_xyz": "O 1.94 1.23 -0.93; O -0.57 -0.30 2.43; O -2.65 -0.18 -0.51; O -1.23 -2.15 -1.54; Hf -0.12 -2.29 2.04; Hf 0.50 2.32 -1.93; O 0.08 0.86 -3.21; Si -2.73 -1.59 -1.31; Hf -2.98 1.81 -0.75"}}}, "+1": {"mean_from_its_crystal_eV": {"r²SCAN": 0.77, "r²SCAN+rVV10": 0.54, "PBEsol": 1.08}, "mean_from_the_free_atom_eV": {"r²SCAN": -2.04, "r²SCAN+rVV10": -2.56, "PBEsol": -2.26, "HSE06": -1.85, "DD-PBE0": -1.95}, "r²SCAN_lowest_sites": {"cell 1": {"from_its_crystal_eV": 0.69, "charge_correction_in_that_eV": 0.22, "film's_bonds_changed": {"broken": {"Hf–O": 1}, "made": {"Hf–O": 3}}, "neighbours_Å": "O 2.54, O 2.68", "guest's_Bader_charge_e": 0.9, "cell's_moment_μB": 1.0, "guest's_Hirshfeld_moment_μB": 0.71, "highest_filled_level": {"over_the_film's_valence_edge_eV": 3.34, "share_on_the_guest": 0.65}, "atoms_within_3.6_Å_of_the_guest_xyz": "O -1.65 0.54 -1.86; O -0.29 -1.66 -2.08; O 0.36 1.13 2.55; O -1.10 2.51 0.74; O 3.05 0.63 -0.14; O 1.64 -2.66 -0.75; Si -0.98 2.05 2.29; Si -1.33 -0.69 -2.86; O 2.83 -0.74 2.03; Si 1.12 -2.51 -2.31"}, "cell 2": {"from_its_crystal_eV": 1.0, "charge_correction_in_that_eV": 0.23, "film's_bonds_changed": {"broken": {"Hf–O": 4}, "made": {"Hf–O": 2}}, "neighbours_Å": "O 2.45, O 2.48, O 2.58, O 2.69", "guest's_Bader_charge_e": 1.12, "cell's_moment_μB": 1.0, "guest's_Hirshfeld_moment_μB": 0.34, "atoms_within_3.6_Å_of_the_guest_xyz": "O -0.26 -2.02 1.37; O 1.31 -1.90 -0.92; O -1.83 1.13 -1.42; O -1.39 1.12 2.01; O 1.11 2.64 -0.80; O 2.60 1.33 0.73; O 1.65 -0.27 2.57; Hf -0.09 -3.30 -0.13; Hf -2.59 -0.81 -1.96; Si 2.20 1.18 2.30"}, "cell 3": {"from_its_crystal_eV": 0.62, "charge_correction_in_that_eV": 0.19, "film's_bonds_changed": {"broken": {"Hf–O": 1}}, "neighbours_Å": "O 2.40, O 2.47, Hf 3.22", "guest's_Bader_charge_e": 1.02, "cell's_moment_μB": 1.0, "guest's_Hirshfeld_moment_μB": 0.44, "highest_filled_level": {"over_the_film's_valence_edge_eV": 2.41, "share_on_the_guest": 0.4}, "lowest_empty_level": {"over_the_film's_valence_edge_eV": 3.82, "share_on_the_guest": 0.38}, "atoms_within_3.6_Å_of_the_guest_xyz": "O -0.58 1.43 1.83; O 0.45 -1.92 1.48; O 2.08 1.92 0.68; O 1.80 0.04 -2.39; O -2.12 -1.58 1.44; O -0.02 2.59 -1.68; O 3.14 -0.38 -0.19; Hf -2.79 -1.44 -0.74; O -2.27 2.28 -0.53; Si -0.97 -2.71 1.69; O -1.53 -1.80 -2.37; Si 2.90 -0.97 -1.68; Hf 0.98 2.65 2.12"}}}, "+2": {"mean_from_its_crystal_eV": {"r²SCAN": -0.31, "r²SCAN+rVV10": -0.54, "PBEsol": -0.14}, "mean_from_the_free_atom_eV": {"r²SCAN": -3.13, "r²SCAN+rVV10": -3.64, "PBEsol": -3.49, "HSE06": -3.2, "DD-PBE0": -3.43}, "r²SCAN_lowest_sites": {"cell 1": {"from_its_crystal_eV": -0.4, "charge_correction_in_that_eV": 0.76, "film's_bonds_changed": {"broken": {"Hf–O": 2}, "made": {"Hf–O": 2}}, "neighbours_Å": "O 2.31, O 2.43, O 2.56, O 2.58, O 2.70", "guest's_Bader_charge_e": 1.52, "cell's_moment_μB": 0, "atoms_within_3.6_Å_of_the_guest_xyz": "O 2.03 -1.01 -0.48; O 0.48 0.98 2.17; O -0.06 -0.25 -2.55; O 0.39 -2.21 1.27; O -2.53 -0.95 0.20; O 1.13 2.41 -0.86; O -2.29 0.76 -1.77; Si -1.20 0.84 -2.96; Si -0.52 2.31 2.40; O -2.03 2.05 1.87; Si -3.34 -0.19 -1.00; Si 3.26 -0.22 -1.23; Si 1.78 0.40 3.02; Hf 2.40 -2.49 0.90; O 2.67 -0.79 2.26"}, "cell 2": {"from_its_crystal_eV": -0.36, "charge_correction_in_that_eV": 0.67, "film's_bonds_changed": {"broken": {"Hf–O": 1}}, "neighbours_Å": "O 2.39, O 2.46, O 2.47, O 2.60", "guest's_Bader_charge_e": 1.51, "cell's_moment_μB": 0, "atoms_within_3.6_Å_of_the_guest_xyz": "O -1.60 -1.44 -1.05; O -0.46 -1.95 1.42; O 1.08 -2.03 -0.92; O -1.99 1.27 -1.10; O -1.60 1.09 1.99; O 2.42 1.33 0.77; O 0.96 2.69 -0.74; O 1.46 -0.29 2.57; Hf -0.54 -3.14 -0.16; Si 2.00 1.17 2.33; Si 2.53 2.39 -0.46; Hf -3.11 -0.40 -1.59"}, "cell 3": {"from_its_crystal_eV": -0.18, "charge_correction_in_that_eV": 0.73, "film's_bonds_changed": "none", "neighbours_Å": "O 2.42, O 2.44, O 2.48, O 2.59, O 2.71", "guest's_Bader_charge_e": 1.49, "cell's_moment_μB": 0, "atoms_within_3.6_Å_of_the_guest_xyz": "O -1.83 -1.36 -0.82; O 0.68 -1.20 -2.01; O 1.16 2.19 0.10; O -0.43 1.42 -2.12; O 0.23 -2.14 1.65; O -2.93 0.75 0.30; O 2.91 0.38 0.82; O -1.08 0.40 2.98; O 2.40 -2.10 0.29; Si -3.25 -0.65 -0.46; Si 2.72 1.97 0.47; Hf 0.04 3.23 -1.20; Hf -0.87 -2.47 -2.27"}}}}, "charges_with_no_value": {"+3": "In r²SCAN a hole lies in the film, or in a new bond between its anions, in most or all of the cells.", "+4": "In r²SCAN a hole lies in the film, or in a new bond between its anions, in most or all of the cells."}, "run_times": ["the guest's starting places, by geometry alone, 3 runs: 5 to 7 s each on 4 vCPUs (AMD EPYC 9755).", "relaxations with a learned potential, and not DFT, 30 runs (109 atoms): 5 to 22 s each on one shared H100.", "relaxations at each charge, in r²SCAN at the searches' cutoff, in our DFT code, 3 runs (109 atoms): 112 to 152 s each on one H100.", "relaxations at each charge, in r²SCAN at the searches' cutoff, in our DFT code, 10 runs (109 atoms): 222 to 1,159 s each on 4 vCPUs (AMD EPYC 9755).", "relaxations of the film with the guest taken out, in r²SCAN at the searches' cutoff, in our DFT code, 5 runs (108 atoms): 157 to 457 s each on 4 vCPUs (AMD EPYC 9755).", "single points in r²SCAN, with the search for lower states, in our DFT code, 3 runs (108 atoms): 96 to 263 s each on 8 vCPUs (AMD EPYC 9755).", "single points in r²SCAN, then r²SCAN+rVV10, then PBEsol, with the search for lower states, in our DFT code, 12 runs (108 to 109 atoms): 161 to 794 s each on 8 vCPUs (AMD EPYC, AMD EPYC 9755).", "single points in HSE06, then DD-PBE0, with the search for lower states, in our DFT code, 3 runs (108 atoms): 18 to 23 s each on one H200.", "single points in HSE06, then DD-PBE0, with the search for lower states, in our DFT code, 9 runs (109 atoms): 17 to 46 s each on one H100.", "the free atom in r²SCAN, in our DFT code (1 atoms): 520 s on 8 vCPUs (AMD EPYC).", "the free atom in r²SCAN+rVV10, in our DFT code (1 atoms): 533 s on 8 vCPUs (AMD EPYC).", "the free atom in PBEsol, in our DFT code (1 atoms): 472 s on 8 vCPUs (AMD EPYC).", "the free atom in HSE06, in our DFT code (1 atoms): 110 s on 8 vCPUs (AMD EPYC).", "the free atom in DD-PBE0, in our DFT code (1 atoms): 111 s on 8 vCPUs (AMD EPYC 9755).", "the guest's own crystal, relaxed in r²SCAN, in our DFT code (1 atoms): 16 s on 8 vCPUs (AMD EPYC).", "the guest's own crystal, relaxed in r²SCAN+rVV10, in our DFT code (1 atoms): 16 s on 8 vCPUs (AMD EPYC).", "the guest's own crystal, relaxed in PBEsol, in our DFT code (1 atoms): 12 s on 8 vCPUs (AMD EPYC)."]}